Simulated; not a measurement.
{"formula": "C2H3N5O2", "space_group": "P2_12_12_1", "property": "refractive index and optical absorption", "method": {"name": "r²SCAN+rVV10 by independent particles, moved to HSE06's gap, without excitons, local fields, phonons or spin–orbit coupling", "program": "dft", "known_error": "In our tests on three crystals of molecules or rare-gas atoms the refractive index was 6 to 9% too high, partly because their relaxed cells are denser than the measured ones."}, "notes": ["Local fields, which are strong in a molecule or a molecular ion, would lower the index most along its bonds, and can halve the birefringence, though they hardly changed a carbonate's.", "The onsets rest on HSE06's gap, which is too narrow in such crystals, and leave out excitons, which lower a real edge and so take back much of that error, or reverse it. In our two tests, that gap lay 0.3 and 0.4 eV above the measured edge of absorption.", "Coordinates of k are in the reciprocal axes of the conventional cell.", "The remaining notes are on the crystal's structure and ground state.", "In a crystal of molecules, the gap in r²SCAN+rVV10 was typically 35 to 45% narrower than by G₀W₀ in our tests."], "values": {"refractive_index_at_long_wavelengths": 1.78, "electronic_permittivity": 3.17, "refractive_index_at_589_nm": 1.82, "refractive_index_at_589_nm_by_polarisation": {"along a": 1.57, "along b": 1.84, "along c": 2.02}, "birefringence_at_long_wavelengths": 0.411, "birefringence_at_589_nm": 0.456, "abbe_number": 29, "onset_of_direct_absorption_at_1_per_μm_eV": 5.11, "onset_above_band_gap_eV": 0.11, "onset_of_direct_absorption_at_10_per_μm_eV": 5.15, "direct_absorption_at_589_nm_per_μm": 0, "efficiency_of_an_ideal_solar_cell_0.5_μm_thick_by_direct_absorption_percent": 0.0}, "structure": {"cell": {"a": 3.406, "b": 9.293, "c": 13.967}, "sites": [["C", "4a", 0.0615, 0.1982, 0.3955], ["C", "4a", 0.2031, 0.0064, 0.844], ["H", "4a", 0.0215, 0.8102, 0.1044], ["H", "4a", 0.0733, 0.0905, 0.8007], ["H", "4a", 0.1972, 0.8963, 0.4807], ["O", "4a", 0.0533, 0.0245, 0.156], ["O", "4a", 0.1716, 0.793, 0.5827], ["N", "4a", 0.032, 0.1086, 0.4673], ["N", "4a", 0.1606, 0.7931, 0.7375], ["N", "4a", 0.1797, 0.9832, 0.4336], ["N", "4a", 0.2312, 0.1407, 0.1577], ["N", "4a", 0.2225, 0.1309, 0.3179]], "relaxed_in": "r²SCAN+rVV10", "starting_structure": "a measured one from the Crystallography Open Database"}, "ground_state": {"method": "r²SCAN+rVV10", "program": "dft", "energy_above_hull_meV_per_atom": 576, "magnetic_order": "none"}, "notes_on_the_results": {"notes": ["Every transition is moved up by 1.09 eV, which makes the least direct gap 5.11 eV, as in HSE06. The band gap in HSE06 is 5.00 eV, and without phonons nothing is absorbed between the two.", "The transition across r²SCAN+rVV10's least direct gap, at a point near k = (0.21, 0, 0), is weak: its Kane energy 2|p|²/m is 0.58 eV, as a mean over polarisations (0.00 along a, 0.01 along b and 1.7 along c). The first transition at that point whose mean Kane energy is 1 eV or more lies 0.19 eV higher. But absorption is strong just above that gap, so the transition across the least direct gap doesn't describe the edge.", "Some polarisation reaches 1 per μm at 5.11 eV, and at 5.27 eV all of them do, a spread of 0.16 eV. By axis, it is first reached at 5.23 eV along a, 5.27 eV along b and 5.11 eV along c.", "Up to 12 eV, the mean ε₂, smoothed by 0.1 eV, has 7 peaks, of which the lowest in energy and the most prominent are 5.8 at 5.4 eV, 3.9 at 6.5 eV, 3.2 at 7.4 eV and 3.1 at 8.1 eV.", "The remaining notes are on the crystal's structure and ground state.", "Its volume ends 6% smaller than in the measured structure from which it began. The calculation leaves out thermal and zero-point expansion.", "Another structure of this formula, a measured one (COD 4037665) in space group Iba2, made of separate C₂H₃O₂N₅ molecules whose atoms are bonded differently, lies 22 meV per atom below the crystal."]}, "run_times": {"this_property": ["HSE06 single point with band energies (48 atoms, 12 k-points, bands at 7 k-points): 23 s on 16 vCPUs (AMD EPYC).", "r²SCAN+rVV10 single point with independent-particle optics (48 atoms, 48 k-points, 207 bands, k·p interpolation between the k-points): 44 s on 16 vCPUs (AMD EPYC).", "r²SCAN+rVV10 single point with independent-particle optics (48 atoms, 48 k-points, 1 k-point for the optics, 71 empty bands): 35 s on 16 vCPUs (AMD EPYC).", "Together these used 27 vCPU-minutes."]}}